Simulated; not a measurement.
{"formula": "Co19Si8B4", "space_group": "C2", "property": "orbital make-up of the electronic states", "method": {"name": "r²SCAN, with Löwdin's projections of the states", "program": "our DFT code", "known_error": "In our tests on 61 crystals, our DFT code and VASP agreed within 0.05 eV on a centre and 1 point on a share nine times in ten, but another choice of orbitals often changes a share by 10 to 60% of itself, and typically moves a centre by 0.1 eV, or by 0.3 for an early metal's d and 0.7 for a metal's p."}, "notes": ["Our DFT code projects the states on free atoms' orbitals, made orthogonal by Löwdin's method, and our own script averages over energy, so counts and shares are approximate.", "A shell's centre is the mean energy of the middle 80% of its filled states, over all its element's atoms, and its marks are the means around their 10% and 90% points. Its count includes its share of the bonds, so a formally empty shell has one too.", "Energies are from the Fermi level, and states are counted down to −12 eV, or −17 for Si 3p and B 2p. A shell may have gaps between its marks, so its centre is a mean and needn't be a level. Weight in a distant band can pull a mark far out, and the centre too.", "Densities of states are of both spins, and are converged to about 5%, except beside narrow peaks and in dips. Those at the Fermi level are averaged over about 0.1 eV, so beside a steep edge they take in its tail.", "The rest of the states lies in shells that aren't named, such as most elements' outer s, or in no orbital, as between the atoms. Most metals' empty p shells aren't projected on, so their neighbours' counts and shares take in part of that weight.", "The remaining notes are on the crystal's structure and ground state.", "r²SCAN can give a metal moments that are too large, or that the real one lacks, and can choose the wrong order."], "values": {"filled_shells": {"Co 3d": {"electrons_per_atom": 7.9, "centre_eV": -2.47, "lower_mark_eV": -5.0, "upper_mark_eV": -0.8}, "Si 3p": {"electrons_per_atom": 3.0, "centre_eV": -4.9, "lower_mark_eV": -8.1, "upper_mark_eV": -2.1}, "B 2p": {"electrons_per_atom": 2.7, "centre_eV": -5.37, "lower_mark_eV": -9.5, "upper_mark_eV": -2.2}}, "states_at_the_fermi_level_per_eV_per_atom": 0.29, "mean_states_per_eV_per_atom_in_ranges_from_the_fermi_level": {"−1.5 to 0 eV": 1.03, "−0.3 to 0 eV": 0.45, "0 to 0.3 eV": 0.37, "0 to 1.5 eV": 0.5}, "shares_at_the_fermi_level_percent": {"Co 3d": 78, "Si 3p": 11, "B 2p": 4, "the rest": 7}, "states_at_the_fermi_level_per_eV_per_atom_of_its_element": {"Co 3d": 0.36, "Si 3p": 0.12, "B 2p": 0.089}}, "structure": {"cell": {"a": 9.507, "b": 8.533, "c": 8.422, "beta": 116.12}, "sites": [["Co", "2a", 0, 0, 0], ["Co", "4c", -0.0017, 0.0002, 0.7172], ["Co", "4c", 0.0737, 0.7028, 0.4093], ["Co", "4c", 0.0738, 0.2962, 0.6652], ["Co", "4c", 0.0776, 0.2933, 0.1632], ["Co", "4c", 0.0774, 0.7071, 0.9123], ["Co", "4c", 0.2028, 0.4256, 0.4787], ["Co", "4c", 0.2029, 0.5733, 0.2237], ["Co", "4c", 0.2069, 0.423, 0.9792], ["Co", "4c", 0.2072, 0.5778, 0.7272], ["Si", "4c", 0.1617, 0.1617, 0.9469], ["Si", "4c", 0.1626, 0.8373, 0.2122], ["Si", "4c", 0.1626, 0.1623, 0.4846], ["Si", "4c", 0.1613, 0.8385, 0.6781], ["B", "2a", 0, 0.499, 0], ["B", "2b", 0, 0.5008, 0.5], ["B", "4c", 0.0032, 0.4998, 0.7546]], "relaxed_in": "r²SCAN", "starting_structure": "a calculated one from the Materials Project"}, "ground_state": {"method": "r²SCAN", "program": "our DFT code", "energy_above_hull_meV_per_atom": 0, "magnetic_order": "ferromagnetic"}, "notes_on_the_results": {"notes": ["Within 1.5 eV of the Fermi level the density of states, per eV and atom and averaged over about 0.1 eV, is highest (1.53) at the lower end of that range. Within 1.5 eV of the Fermi level it is lowest (0.29) at the Fermi level."]}, "run_times": {"this_property": ["Our DFT code, r²SCAN single point with density of states (31 atoms, 180 k-points, 1,089-point k-mesh for the density of states, spin-polarised): 15 min on 16 vCPUs (AMD EPYC)."]}}